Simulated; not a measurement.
{"formula": "Ag2Al2Te3Se", "space_group": "C2", "property": "point defect", "of": {"defect": "Sr on Ag's site"}, "method": {"name": "HSE06 supercell at one k-point, with the atoms held where r²SCAN+rVV10 left them after a search in PBEsol, and corrected for its size", "program": "VASP 6.6.1, with our DFT code for the band gap and the permittivities, and pydefect 0.10.1 for the correction", "known_error": "Twenty donors' levels were 0.13 eV from measured ones on average, but the eight deeper than 0.1 eV were 0.3 off and the worst 1.2."}, "notes": ["Charges from +1 to −1 were calculated, in a supercell of 48 atoms whose images lie 11.6 Å apart. There, at one mean-value k-point, away from Γ, VASP relaxed twelve defect structures with PBEsol, and then, with r²SCAN+rVV10, the best at each charge that the defect held. A relaxation stops, often at its first step in the second functional, once it is predicted to gain under 4 meV more in the first or 8 meV in the second, and that gain is counted. One that runs out of steps may have up to 50 meV left. The size correction (after Kumagai and Oba) uses a static permittivity of 9.1 to 9.4 by axis.", "This Sr has its usual valence at a charge of +1, so at −1 the last electrons may be trapped on the host's atoms beside it. Only the nearest neighbours are listed, so longer bonds may be left out.", "The remaining notes are on the crystal's structure and ground state.", "r²SCAN+rVV10 puts Cu's and Ag's filled d levels too high, so such a compound's gap is typically 0.6 to 1.1 eV too narrow, and can close.", "With spin–orbit coupling a gap in r²SCAN+rVV10 is usually too narrow, so it needn't be nearer the real one than the gap without."], "caution": "Some of these results are doubtful; see the notes after them.", "structure": {"cell": {"a": 13.175, "b": 6.289, "c": 6.218, "beta": 117.11}, "sites": [["Ag", "4c", 0.1188, 0, 0.8582], ["Al", "4c", 0.1205, 0.4774, 0.3822], ["Te", "2a", 0, 0.7102, 0], ["Te", "4c", 0.25, 0.7346, 0.7307], ["Se", "2b", 0, 0.27, 0.5]], "relaxed_in": "r²SCAN+rVV10", "starting_structure": "a calculated one from the Open Quantum Materials Database"}, "values": {"host_band_gap_eV": 2.07, "stable_charges": [1, -1], "further_charges_may_be_stable": true, "transition_levels": [{"charges": "+1/-1", "above_valence_band_eV": 1.96, "below_conduction_band_eV": 0.11}]}, "ground_state": {"method": "r²SCAN+rVV10", "program": "our DFT code", "energy_above_hull_meV_per_atom": 15, "magnetic_order": "none"}, "notes_on_the_results": {"notes": ["VASP then ran HSE06 on three of the defect's structures and on the perfect cell, with the atoms held. Those are the states that were stable in r²SCAN or might become so, and the hybrid hasn't tested any other charge. The valence-band top is the perfect cell's highest level, moved by r²SCAN's step from its k-point to the true top, and the gap of 2.1 eV is HSE06's by our DFT code. These values leave out spin–orbit coupling, which narrows the ground state's gap by 0.13 eV.", "As the Fermi level rises through the gap, the defect's charge goes from +1 to −1. (+1/−1) lies 1.96 eV above the valence-band top and 0.11 eV below the conduction-band bottom. It takes more than one electron at once, but there the charge 0 lies 0.08 eV higher by a hydrogen-like estimate, so near that a negative U isn't shown.", "Counting from the valence-band top, the study from r²SCAN+rVV10's energies, in the same gap, has (+1/−1) at 1.90 eV.", "At a charge of +1, it has 1 Se at 2.87 Å and 3 Te at 3.04 to 3.24 Å, where Ag had 1 Se at 2.67 Å and 3 Te at 2.77 to 2.79 Å, and lies 0.8 Å off the site. At a charge of −1, it has 1 Se at 2.95 Å, 4 Te at 3.12 to 3.57 Å, 2 Al at 3.29 to 3.53 Å and 1 Ag at 3.45 Å, where Ag had 1 Se at 2.67 Å and 3 Te at 2.77 to 2.79 Å, and lies 1.1 Å off the site, and one Se atom has moved 0.9 Å away from the defect's site.", "The level (+1/−1) lies so near the conduction-band bottom that the charge −1 may not be stable."]}, "run_times": {"this_property": ["Our DFT code, r²SCAN single point, 2 runs (8 atoms): 12 s (48 k-points) and 15 s (180 k-points) on 4 vCPUs (AMD EPYC).", "Our DFT code, r²SCAN single point with band energies, 3 runs (8 atoms): from 7 s (48 k-points, bands at 5 k-points) to 23 s (75 k-points, bands at 4 k-points) on 4 vCPUs, summing to 46 s.", "Our DFT code, HSE06 single point with band energies (8 atoms, 50 k-points, bands at 3 k-points): 1.7 min on 16 vCPUs (AMD EPYC).", "Our DFT code, r²SCAN DFPT Γ-point phonons, permittivity and Born charges with their ground state (8 atoms, 72 k-points, 6×6×6 k-mesh for the density and further k-points of its own for the field's response): 6 s on one H100 GPU.", "pydefect, finite-size charge corrections, 13 runs: 2 to 3 s each on 4 vCPUs (AMD EPYC), summing to 33 s.", "Its runs, timed or not, include those on the perfect crystal, and the semilocal search for the defect's structures."]}}